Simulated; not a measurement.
{"formula": "C10H8CdN2O2S2", "space_group": "P2_1/c", "property": "electric field gradients and quadrupole couplings", "method": {"name": "r²SCAN+rVV10", "program": "dft", "known_error": "In our tests on 74 crystals, 83 quadrupole couplings of various elements lay typically 10% from the measured ones, and within 25% four times in five, though small ones can be far off."}, "notes": ["The gradients are for atoms at rest. Vzz is the tensor's principal value of largest size. A coupling is the size of eQVzz/h, for the isotope's tabulated quadrupole moment Q (Stone, IAEA, INDC(NDS)-0833, 2021). A site's number counts its element's sites in the structure's order.", "Our tests had no ²H, and no ¹⁴N in a molecule. Where water or a CH₃, NH₃ or NH₄ group turns, a measured coupling is an average, and can be far smaller.", "The remaining notes are on the crystal's structure and ground state.", "The gap in r²SCAN+rVV10 is typically 20 to 30% too narrow, by our tests."], "structure": {"cell": {"a": 3.757, "b": 18.602, "c": 8.623, "beta": 112.02}, "sites": [["N", "4e", 0.0122, 0.0748, 0.3262], ["H", "4e", 0.1661, 0.7575, 0.0058], ["H", "4e", 0.2554, 0.1625, 0.69], ["H", "4e", 0.3657, 0.0476, 0.5659], ["H", "4e", 0.4753, 0.7275, 0.3063], ["Cd", "2a", 0, 0, 0], ["C", "4e", 0.1195, 0.1541, 0.5563], ["C", "4e", 0.1152, 0.7056, 0.0509], ["C", "4e", 0.1807, 0.0898, 0.492], ["C", "4e", 0.2316, 0.6234, 0.2839], ["C", "4e", 0.2873, 0.6895, 0.2189], ["O", "4e", 0.0876, 0.0118, 0.2762], ["S", "4e", 0.46, 0.6032, 0.4937]], "relaxed_in": "r²SCAN+rVV10", "starting_structure": "a measured one from the Crystallography Open Database"}, "values": {"sites": {"N": {"Vzz_1e21_V_per_m2": 4.56, "asymmetry": 0.62, "Vzz_axis": "towards a neighbouring O", "isotope": "14N", "quadrupole_coupling_size_MHz": 2.25, "highest_NQR_line_MHz": 2.04}, "H1": {"Vzz_1e21_V_per_m2": 2.81, "asymmetry": 0.06, "isotope": "2H", "quadrupole_coupling_size_MHz": 0.194, "highest_NQR_line_MHz": 0.148}, "H2": {"Vzz_1e21_V_per_m2": 2.83, "asymmetry": 0.07, "isotope": "2H", "quadrupole_coupling_size_MHz": 0.196, "highest_NQR_line_MHz": 0.15}, "H3": {"Vzz_1e21_V_per_m2": 2.68, "asymmetry": 0.1, "isotope": "2H", "quadrupole_coupling_size_MHz": 0.186, "highest_NQR_line_MHz": 0.144}, "H4": {"Vzz_1e21_V_per_m2": 2.9, "asymmetry": 0.07, "isotope": "2H", "quadrupole_coupling_size_MHz": 0.201, "highest_NQR_line_MHz": 0.154}, "Cd": {"Vzz_1e21_V_per_m2": -11.2, "asymmetry": 0.22}, "C1": {"Vzz_1e21_V_per_m2": 2.61, "asymmetry": 0.11}, "C2": {"Vzz_1e21_V_per_m2": 3.3, "asymmetry": 0.01}, "C3": {"Vzz_1e21_V_per_m2": -3.29, "asymmetry": 0.18}, "C4": {"Vzz_1e21_V_per_m2": -2.22, "asymmetry": 0.23}, "C5": {"Vzz_1e21_V_per_m2": 2.44, "asymmetry": 0.43}, "O": {"Vzz_1e21_V_per_m2": 25.8, "asymmetry": 0.27, "isotope": "17O", "quadrupole_coupling_size_MHz": 16.0, "highest_NQR_line_MHz": 4.72}, "S": {"Vzz_1e21_V_per_m2": 19.8, "asymmetry": 0.34, "isotope": "33S", "quadrupole_coupling_size_MHz": 33.2, "highest_NQR_line_MHz": 16.9}}}, "ground_state": {"method": "r²SCAN+rVV10", "program": "dft", "energy_above_hull_meV_per_atom": 353, "magnetic_order": "none"}, "notes_on_the_results": {"notes": ["By Löwdin's projections, N's p orbital along the axis of Vzz holds 1.02 electrons, and the two across it 1.28 each on average. These counts move charge from anions to cations, so they compare only between sites with like neighbours, and to about 0.03 electron. In our tests such counts followed large changes of a gradient, but not always those of about 10%."]}, "run_times": {"this_property": ["r²SCAN+rVV10 single point with electric field gradients (50 atoms, 80 k-points): 22 s on 16 vCPUs (AMD EPYC).", "r²SCAN+rVV10 single point (50 atoms, 80 k-points): 36 s on 16 vCPUs (AMD EPYC).", "Together these used 15 vCPU-minutes."]}}